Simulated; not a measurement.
{"material": "amorphous In₀.₈Hf₀.₂O₁.₆ on 4H-SiC", "family": "amorphous insulators on GaN and silicon carbide", "design": {"channel": "4H-SiC", "host": "In", "guest": "Hf", "share": 0.2, "nitrogen": 0}, "what": "one periodic stack of amorphous In₀.₈Hf₀.₂O₁.₆ and 4H-SiC(0001), with two interfaces", "formula": "Hf8In32C120H24O76Si120", "method": "Quenched from the melt with the learned potential PET-MAD, and partly relaxed in r²SCAN with the channel's inner planes held. The barriers use this stack's line-up, HSE06 edges for the channel, and dielectric-dependent PBE0 edges for the vibrating glass. The channel is two mirrored halves, whose backs are capped with hydrogen and face each other across a gap.", "check_against_measurements": {"summary": "Barriers for holes were compared with 18 photoemission values from three groups, mostly of simple oxides on GaN. A change of insulator within one group's values was 0.63 eV off, against 1.03 eV for predicting no change, but among the metal oxides alone it was hardly better than predicting no change. Barriers for electrons failed the same check (1.6 eV off, no better than no change), and oxynitrides, the interface's own dipole and the other properties are unchecked.", "properties": {"barrier for holes": {"bar": "missed, with an error in a change of 0.63 eV, where 0.5 was allowed and predicting no change gives 1.03", "least_change_taken_as_resolved": "0.65 eV"}}, "failed": {"barrier for electrons": "an error in a change of 1.63 eV, against a bar of 0.50 and 1.60 for predicting no change"}}, "known_limit": "Against 12 measured cases on GaN and SiC, ten of this method's conduction edges were within about 0.8 eV, as often high as low. MgO's was about 3 eV too low, and that of an oxide of Al and Ti 1.5 eV too high. So a change in the barrier for electrons between insulators was no better than predicting none.", "caveats": ["By our own rule, a cell is partly crystallised if its cations' strongest Bragg peak is over half a perfect crystal's. Glassy ones have 0.15 to 0.4 of it, and some lie between.", "The hybrid's gaps of these glasses can miss those of real films by about 2 eV either way. Silica's is 9.9 eV against a measured 8.9 (Afanas'ev and Stesmans, 2000), and MgO's barriers on GaN are 2.3 eV for holes and 0.1 for electrons, against a measured 1.2 and 2.8 (Supardan and colleagues, 2019)."], "quench_ps": 13.8, "partly_crystallised": false, "strongest_bragg_peak_of_the_cations": 0.253, "barriers_ev": {"electrons": -2.643, "holes": 2.694}, "r2scan_gap_at_one_k_point_ev": 0.291, "largest_force_left_ev_angstrom": 0.04, "structure_from_learned_potential": {"lattice_angstrom": [[9.228, 5.328, 0.0], [-9.228, 5.328, 0.0], [0.0, 0.0, 46.485]], "sites_fractional": [["Si", 0.9967, 0.5044, 0.5894], ["Si", 0.1669, 0.8389, 0.5892], ["Si", 0.9997, 0.0022, 0.5897], ["Si", 0.1657, 0.3386, 0.591], ["Si", 0.3306, 0.667, 0.5904], ["Si", 0.3339, 0.1742, 0.59], ["Si", 0.5017, 0.503, 0.5902], ["Si", 0.6665, 0.8353, 0.5898], ["Si", 0.4979, 0.0016, 0.5904], ["Si", 0.6646, 0.3329, 0.59], ["Si", 0.8328, 0.67, 0.5902], ["Si", 0.8326, 0.1679, 0.5902], ["C", 0.1657, 0.6696, 0.5764], ["C", 0.3338, 0.0051, 0.5761], ["C", 0.1655, 0.1715, 0.5767], ["C", 0.3328, 0.502, 0.5766], ["C", 0.498, 0.8342, 0.5768], ["C", 0.5007, 0.3367, 0.5758], ["C", 0.6666, 0.67, 0.5761], ["C", 0.8325, 0.002, 0.5759], ["C", 0.6657, 0.1662, 0.5765], ["C", 0.831, 0.5016, 0.5759], ["C", 0.9999, 0.836, 0.5759], ["C", 0.9986, 0.3367, 0.5768], ["Si", 0.1665, 0.6671, 0.5357], ["Si", 0.3336, 0.0012, 0.5357], ["Si", 0.1665, 0.1678, 0.536], ["Si", 0.3332, 0.5001, 0.5359], ["Si", 0.4996, 0.8333, 0.5359], ["Si", 0.5002, 0.334, 0.5357], ["Si", 0.6666, 0.6672, 0.5357], ["Si", 0.833, 0.0002, 0.5356], ["Si", 0.6663, 0.1664, 0.5359], ["Si", 0.8327, 0.5002, 0.5357], ["Si", 0.9998, 0.8337, 0.5356], ["Si", 0.9997, 0.3337, 0.5359], ["C", 0.1667, 0.5, 0.5219], ["C", 0.3333, 0.8333, 0.5219], ["C", 0.1667, 1.0, 0.5219], ["C", 0.3333, 0.3333, 0.5219], ["C", 0.5, 0.6667, 0.5219], ["C", 0.5, 0.1667, 0.5219], ["C", 0.6667, 0.5, 0.5219], ["C", 0.8333, 0.8333, 0.5219], ["C", 0.6667, 1.0, 0.5219], ["C", 0.8333, 0.3333, 0.5219], ["C", 0.0, 0.6667, 0.5219], ["C", 0.0, 0.1667, 0.5219], ["Si", 0.1667, 0.5, 0.4812], ["Si", 0.3333, 0.8333, 0.4812], ["Si", 0.1667, 1.0, 0.4812], ["Si", 0.3333, 0.3333, 0.4812], ["Si", 0.5, 0.6667, 0.4812], ["Si", 0.5, 0.1667, 0.4812], ["Si", 0.6667, 0.5, 0.4812], ["Si", 0.8333, 0.8333, 0.4812], ["Si", 0.6667, 1.0, 0.4812], ["Si", 0.8333, 0.3333, 0.4812], ["Si", 0.0, 0.6667, 0.4812], ["Si", 0.0, 0.1667, 0.4812], ["C", 0.1667, 0.6667, 0.4676], ["C", 0.3333, 0.0, 0.4676], ["C", 0.1667, 0.1667, 0.4676], ["C", 0.3333, 0.5, 0.4676], ["C", 0.5, 0.8333, 0.4676], ["C", 0.5, 0.3333, 0.4676], ["C", 0.6667, 0.6667, 0.4676], ["C", 0.8333, 0.0, 0.4676], ["C", 0.6667, 0.1667, 0.4676], ["C", 0.8333, 0.5, 0.4676], ["C", 0.0, 0.8333, 0.4676], ["C", 0.0, 0.3333, 0.4676], ["Si", 0.1667, 0.6667, 0.427], ["Si", 0.3333, 0.0, 0.427], ["Si", 0.1667, 0.1667, 0.427], ["Si", 0.3333, 0.5, 0.427], ["Si", 0.5, 0.8333, 0.427], ["Si", 0.5, 0.3333, 0.427], ["Si", 0.6667, 0.6667, 0.427], ["Si", 0.8333, 0.0, 0.427], ["Si", 0.6667, 0.1667, 0.427], ["Si", 0.8333, 0.5, 0.427], ["Si", 0.0, 0.8333, 0.427], ["Si", 0.0, 0.3333, 0.427], ["C", 1.0, 0.5, 0.4136], ["C", 0.1667, 0.8333, 0.4136], ["C", 0.0, 0.0, 0.4136], ["C", 0.1667, 0.3333, 0.4136], ["C", 0.3333, 0.6667, 0.4136], ["C", 0.3333, 0.1667, 0.4136], ["C", 0.5, 0.5, 0.4136], ["C", 0.6667, 0.8333, 0.4136], ["C", 0.5, 1.0, 0.4136], ["C", 0.6667, 0.3333, 0.4136], ["C", 0.8333, 0.6667, 0.4136], ["C", 0.8333, 0.1667, 0.4136], ["Si", 1.0, 0.5, 0.3729], ["Si", 0.1667, 0.8333, 0.3729], ["Si", 0.0, 0.0, 0.3729], ["Si", 0.1667, 0.3333, 0.3729], ["Si", 0.3333, 0.6667, 0.3729], ["Si", 0.3333, 0.1667, 0.3729], ["Si", 0.5, 0.5, 0.3729], ["Si", 0.6667, 0.8333, 0.3729], ["Si", 0.5, 1.0, 0.3729], ["Si", 0.6667, 0.3333, 0.3729], ["Si", 0.8333, 0.6667, 0.3729], ["Si", 0.8333, 0.1667, 0.3729], ["C", 0.1667, 0.6667, 0.3593], ["C", 0.3333, 0.0, 0.3593], ["C", 0.1667, 0.1667, 0.3593], ["C", 0.3333, 0.5, 0.3593], ["C", 0.5, 0.8333, 0.3593], ["C", 0.5, 0.3333, 0.3593], ["C", 0.6667, 0.6667, 0.3593], ["C", 0.8333, 0.0, 0.3593], ["C", 0.6667, 0.1667, 0.3593], ["C", 0.8333, 0.5, 0.3593], ["C", 0.0, 0.8333, 0.3593], ["C", 0.0, 0.3333, 0.3593], ["H", 0.1667, 0.6667, 0.3363], ["H", 0.3333, 0.0, 0.3363], ["H", 0.1667, 0.1667, 0.3363], ["H", 0.3333, 0.5, 0.3363], ["H", 0.5, 0.8333, 0.3363], ["H", 0.5, 0.3333, 0.3363], ["H", 0.6667, 0.6667, 0.3363], ["H", 0.8333, 0.0, 0.3363], ["H", 0.6667, 0.1667, 0.3363], ["H", 0.8333, 0.5, 0.3363], ["H", 0.0, 0.8333, 0.3363], ["H", 0.0, 0.3333, 0.3363], ["Si", 0.9994, 0.5039, 0.9997], ["Si", 0.1671, 0.834, 0.0003], ["Si", 0.9993, 0.9985, 0.9981], ["Si", 0.1667, 0.335, 0.9996], ["Si", 0.3369, 0.6673, 0.9993], ["Si", 0.336, 0.1686, 0.9991], ["Si", 0.5031, 0.5024, 0.0021], ["Si", 0.6692, 0.8381, 0.9994], ["Si", 0.4982, 0.9982, 0.9996], ["Si", 0.6675, 0.3317, 0.9993], ["Si", 0.8301, 0.6654, 0.0016], ["Si", 0.8388, 0.1698, 0.9974], ["C", 0.1696, 0.6688, 0.0129], ["C", 0.3335, 0.0008, 0.0135], ["C", 0.1666, 0.1663, 0.0122], ["C", 0.3336, 0.5004, 0.0138], ["C", 0.5012, 0.8341, 0.0135], ["C", 0.5012, 0.3331, 0.0138], ["C", 0.6674, 0.6716, 0.0146], ["C", 0.8364, 0.0034, 0.0125], ["C", 0.6686, 0.1646, 0.012], ["C", 0.8321, 0.4996, 0.0142], ["C", 0.0004, 0.8337, 0.0132], ["C", 0.0, 0.3355, 0.0129], ["Si", 0.1674, 0.6671, 0.0538], ["Si", 0.3334, 0.0002, 0.054], ["Si", 0.1665, 0.1664, 0.0534], ["Si", 0.333, 0.5001, 0.0541], ["Si", 0.5003, 0.8334, 0.0539], ["Si", 0.5001, 0.3328, 0.0541], ["Si", 0.6668, 0.668, 0.0545], ["Si", 0.8341, 0.001, 0.0534], ["Si", 0.6674, 0.1662, 0.0533], ["Si", 0.8329, 0.4995, 0.0542], ["Si", 0.0003, 0.8338, 0.054], ["Si", 0.9995, 0.3333, 0.0536], ["C", 0.1667, 0.5, 0.0676], ["C", 0.3333, 0.8333, 0.0676], ["C", 0.1667, 1.0, 0.0676], ["C", 0.3333, 0.3333, 0.0676], ["C", 0.5, 0.6667, 0.0676], ["C", 0.5, 0.1667, 0.0676], ["C", 0.6667, 0.5, 0.0676], ["C", 0.8333, 0.8333, 0.0676], ["C", 0.6667, 1.0, 0.0676], ["C", 0.8333, 0.3333, 0.0676], ["C", 0.0, 0.6667, 0.0676], ["C", 0.0, 0.1667, 0.0676], ["Si", 0.1667, 0.5, 0.1083], ["Si", 0.3333, 0.8333, 0.1083], ["Si", 0.1667, 1.0, 0.1083], ["Si", 0.3333, 0.3333, 0.1083], ["Si", 0.5, 0.6667, 0.1083], ["Si", 0.5, 0.1667, 0.1083], ["Si", 0.6667, 0.5, 0.1083], ["Si", 0.8333, 0.8333, 0.1083], ["Si", 0.6667, 1.0, 0.1083], ["Si", 0.8333, 0.3333, 0.1083], ["Si", 0.0, 0.6667, 0.1083], ["Si", 0.0, 0.1667, 0.1083], ["C", 0.1667, 0.6667, 0.1219], ["C", 0.3333, 0.0, 0.1219], ["C", 0.1667, 0.1667, 0.1219], ["C", 0.3333, 0.5, 0.1219], ["C", 0.5, 0.8333, 0.1219], ["C", 0.5, 0.3333, 0.1219], ["C", 0.6667, 0.6667, 0.1219], ["C", 0.8333, 0.0, 0.1219], ["C", 0.6667, 0.1667, 0.1219], ["C", 0.8333, 0.5, 0.1219], ["C", 0.0, 0.8333, 0.1219], ["C", 0.0, 0.3333, 0.1219], ["Si", 0.1667, 0.6667, 0.1625], ["Si", 0.3333, 0.0, 0.1625], ["Si", 0.1667, 0.1667, 0.1625], ["Si", 0.3333, 0.5, 0.1625], ["Si", 0.5, 0.8333, 0.1625], ["Si", 0.5, 0.3333, 0.1625], ["Si", 0.6667, 0.6667, 0.1625], ["Si", 0.8333, 0.0, 0.1625], ["Si", 0.6667, 0.1667, 0.1625], ["Si", 0.8333, 0.5, 0.1625], ["Si", 0.0, 0.8333, 0.1625], ["Si", 0.0, 0.3333, 0.1625], ["C", 1.0, 0.5, 0.1759], ["C", 0.1667, 0.8333, 0.1759], ["C", 0.0, 0.0, 0.1759], ["C", 0.1667, 0.3333, 0.1759], ["C", 0.3333, 0.6667, 0.1759], ["C", 0.3333, 0.1667, 0.1759], ["C", 0.5, 0.5, 0.1759], ["C", 0.6667, 0.8333, 0.1759], ["C", 0.5, 1.0, 0.1759], ["C", 0.6667, 0.3333, 0.1759], ["C", 0.8333, 0.6667, 0.1759], ["C", 0.8333, 0.1667, 0.1759], ["Si", 1.0, 0.5, 0.2167], ["Si", 0.1667, 0.8333, 0.2167], ["Si", 0.0, 0.0, 0.2167], ["Si", 0.1667, 0.3333, 0.2167], ["Si", 0.3333, 0.6667, 0.2167], ["Si", 0.3333, 0.1667, 0.2167], ["Si", 0.5, 0.5, 0.2167], ["Si", 0.6667, 0.8333, 0.2167], ["Si", 0.5, 1.0, 0.2167], ["Si", 0.6667, 0.3333, 0.2167], ["Si", 0.8333, 0.6667, 0.2167], ["Si", 0.8333, 0.1667, 0.2167], ["C", 0.1667, 0.6667, 0.2302], ["C", 0.3333, 0.0, 0.2302], ["C", 0.1667, 0.1667, 0.2302], ["C", 0.3333, 0.5, 0.2302], ["C", 0.5, 0.8333, 0.2302], ["C", 0.5, 0.3333, 0.2302], ["C", 0.6667, 0.6667, 0.2302], ["C", 0.8333, 0.0, 0.2302], ["C", 0.6667, 0.1667, 0.2302], ["C", 0.8333, 0.5, 0.2302], ["C", 0.0, 0.8333, 0.2302], ["C", 0.0, 0.3333, 0.2302], ["H", 0.1667, 0.6667, 0.2532], ["H", 0.3333, 0.0, 0.2532], ["H", 0.1667, 0.1667, 0.2532], ["H", 0.3333, 0.5, 0.2532], ["H", 0.5, 0.8333, 0.2532], ["H", 0.5, 0.3333, 0.2532], ["H", 0.6667, 0.6667, 0.2532], ["H", 0.8333, 0.0, 0.2532], ["H", 0.6667, 0.1667, 0.2532], ["H", 0.8333, 0.5, 0.2532], ["H", 0.0, 0.8333, 0.2532], ["H", 0.0, 0.3333, 0.2532], ["O", 0.8426, 0.167, 0.6257], ["O", 0.3897, 0.8493, 0.737], ["O", 0.4684, 0.1381, 0.6912], ["In", 0.777, 0.7149, 0.6995], ["O", 0.0152, 0.1459, 0.7344], ["O", 0.863, 0.8545, 0.9066], ["O", 0.3949, 0.9853, 0.8477], ["O", 0.3264, 0.448, 0.8551], ["Hf", 0.5092, 0.8309, 0.9362], ["O", 0.5692, 0.3246, 0.7469], ["In", 0.1991, 0.8047, 0.834], ["O", 0.6695, 0.9883, 0.9103], ["In", 0.1169, 0.3392, 0.8775], ["O", 0.8592, 0.1786, 0.9614], ["Hf", 0.286, 0.9426, 0.7145], ["O", 0.9982, 0.5176, 0.9652], ["Hf", 0.6739, 0.4529, 0.8246], ["O", 0.8148, 0.6352, 0.738], ["O", 0.4309, 0.463, 0.7382], ["In", 0.7211, 0.2724, 0.76], ["O", 0.6695, 0.8477, 0.6253], ["O", 0.5812, 0.8397, 0.8431], ["O", 0.9375, 0.3723, 0.8929], ["O", 0.3185, 0.8528, 0.6764], ["O", 0.1749, 0.8501, 0.6244], ["O", 0.4765, 0.9792, 0.9643], ["In", 0.965, 0.5464, 0.7122], ["O", 0.6987, 0.107, 0.7342], ["O", 0.7686, 0.6323, 0.7964], ["O", 0.6652, 0.9755, 0.6745], ["O", 0.1704, 0.0886, 0.843], ["O", 0.5236, 0.6473, 0.7955], ["In", 0.4762, 0.3352, 0.7064], ["In", 0.5291, 0.9367, 0.8745], ["In", 0.0713, 0.3388, 0.7557], ["O", 0.2656, 0.1109, 0.734], ["O", 0.8944, 0.9258, 0.6882], ["O", 0.8495, 0.5893, 0.9156], ["Hf", 0.3141, 0.9966, 0.9385], ["O", 0.4939, 0.6771, 0.9101], ["In", 0.3487, 0.4656, 0.6535], ["O", 0.877, 0.9189, 0.783], ["O", 0.4874, 0.9948, 0.6258], ["O", 0.514, 0.509, 0.9674], ["In", 0.1197, 0.6923, 0.6549], ["In", 0.8614, 0.0234, 0.9308], ["O", 0.654, 0.7752, 0.7337], ["In", 0.4188, 0.6672, 0.7231], ["In", 0.3358, 0.0359, 0.6501], ["In", 0.2294, 0.7262, 0.7687], ["O", 0.4449, 0.6492, 0.6801], ["O", 0.4634, 0.3288, 0.8067], ["In", 0.752, 0.4935, 0.6513], ["Hf", 0.0213, 0.9584, 0.8771], ["O", 0.0504, 0.7733, 0.8652], ["O", 0.6631, 0.3214, 0.6246], ["In", 0.9315, 0.5545, 0.8799], ["In", 0.9688, 0.7928, 0.9372], ["In", 0.4826, 0.8232, 0.6524], ["In", 0.3885, 0.1811, 0.8436], ["O", 0.3412, 0.1595, 0.964], ["In", 0.8917, 0.3262, 0.8191], ["In", 0.0248, 0.1117, 0.8119], ["In", 0.5147, 0.5396, 0.8798], ["In", 0.0052, 0.3787, 0.9371], ["O", 0.201, 0.3009, 0.7872], ["O", 0.1126, 0.5309, 0.6823], ["O", 0.9341, 0.43, 0.7497], ["O", 0.5082, 0.5065, 0.6249], ["O", 0.8157, 0.6612, 0.967], ["O", 0.224, 0.6425, 0.8114], ["O", 0.878, 0.4951, 0.8376], ["O", 0.9884, 0.1823, 0.6739], ["O", 0.3549, 0.6697, 0.9641], ["Hf", 0.8443, 0.9991, 0.6513], ["O", 0.1668, 0.3433, 0.9646], ["O", 0.4791, 0.4062, 0.9142], ["O", 0.1726, 0.9838, 0.6837], ["O", 0.145, 0.8396, 0.7927], ["O", 0.8348, 0.6715, 0.6246], ["O", 0.6769, 0.6255, 0.8491], ["O", 0.1064, 0.7699, 0.7349], ["O", 0.3231, 0.662, 0.626], ["O", 0.8906, 0.9404, 0.8414], ["O", 0.6707, 0.8559, 0.964], ["O", 0.9296, 0.6567, 0.6791], ["In", 0.8005, 0.9961, 0.7482], ["O", 0.8144, 0.3582, 0.6809], ["In", 0.3176, 0.5064, 0.813], ["In", 0.6692, 0.1496, 0.6916], ["O", 0.1969, 0.4679, 0.913], ["O", 0.9873, 0.9815, 0.9628], ["O", 0.3337, 0.1854, 0.6247], ["O", 0.1637, 0.3548, 0.6265], ["O", 0.6242, 0.5133, 0.6832], ["In", 0.9572, 0.776, 0.7695], ["Hf", 0.1043, 0.1177, 0.698], ["Hf", 0.7047, 0.784, 0.8229], ["O", 0.237, 0.5526, 0.7505], ["O", 0.8942, 0.192, 0.7845], ["O", 0.9931, 0.5117, 0.6252], ["O", 0.3918, 0.9008, 0.9109], ["O", 0.0241, 0.1349, 0.8962], ["O", 0.1647, 0.8407, 0.9641], ["In", 0.6622, 0.4773, 0.94], ["O", 0.5719, 0.346, 0.8605], ["O", 0.1571, 0.9625, 0.9116], ["In", 0.3535, 0.4772, 0.9388], ["O", 0.9889, 0.9986, 0.6244], ["In", 0.3614, 0.2677, 0.7666], ["In", 0.6213, 0.5902, 0.7611], ["In", 0.9879, 0.3535, 0.6536], ["O", 0.0468, 0.2954, 0.8353], ["O", 0.2859, 0.3014, 0.6851], ["O", 0.6671, 0.3242, 0.9647], ["O", 0.6976, 0.292, 0.8031]]}, "structure_after_r2scan": {"lattice_angstrom": [[9.228, 5.328, 0.0], [-9.228, 5.328, 0.0], [0.0, 0.0, 46.485]], "sites_fractional": [["Si", 0.9947, 0.4995, 0.5891], ["Si", 0.1657, 0.8353, 0.5892], ["Si", 0.0002, 0.9986, 0.589], ["Si", 0.1662, 0.3352, 0.5903], ["Si", 0.3286, 0.6639, 0.5899], ["Si", 0.3334, 0.171, 0.5902], ["Si", 0.502, 0.501, 0.5896], ["Si", 0.6662, 0.8315, 0.5889], ["Si", 0.4981, 0.9981, 0.5903], ["Si", 0.6629, 0.3287, 0.5898], ["Si", 0.832, 0.6669, 0.5901], ["Si", 0.8321, 0.1634, 0.5901], ["C", 0.1636, 0.666, 0.5765], ["C", 0.3335, 0.0022, 0.5766], ["C", 0.1657, 0.1685, 0.5766], ["C", 0.3326, 0.4998, 0.5765], ["C", 0.4973, 0.831, 0.5768], ["C", 0.4997, 0.3336, 0.5759], ["C", 0.6667, 0.6671, 0.5758], ["C", 0.8326, 0.999, 0.5759], ["C", 0.6655, 0.163, 0.5767], ["C", 0.8296, 0.4982, 0.5761], ["C", 0.9995, 0.8327, 0.5758], ["C", 0.9981, 0.333, 0.577], ["Si", 0.1659, 0.6665, 0.5355], ["Si", 0.3336, 0.0008, 0.5357], ["Si", 0.1667, 0.1673, 0.5357], ["Si", 0.3332, 0.4998, 0.5357], ["Si", 0.4994, 0.8328, 0.5357], ["Si", 0.5, 0.3333, 0.5356], ["Si", 0.6668, 0.6667, 0.5354], ["Si", 0.8331, 0.9998, 0.5354], ["Si", 0.6663, 0.1657, 0.5358], ["Si", 0.8324, 0.4997, 0.5356], ["Si", 0.9997, 0.833, 0.5354], ["Si", 0.9995, 0.333, 0.5357], ["C", 0.1667, 0.5, 0.5219], ["C", 0.3333, 0.8333, 0.5219], ["C", 0.1667, 1.0, 0.5219], ["C", 0.3333, 0.3333, 0.5219], ["C", 0.5, 0.6667, 0.5219], ["C", 0.5, 0.1667, 0.5219], ["C", 0.6667, 0.5, 0.5219], ["C", 0.8333, 0.8333, 0.5219], ["C", 0.6667, 1.0, 0.5219], ["C", 0.8333, 0.3333, 0.5219], ["C", 0.0, 0.6667, 0.5219], ["C", 0.0, 0.1667, 0.5219], ["Si", 0.1667, 0.5, 0.4812], ["Si", 0.3333, 0.8333, 0.4812], ["Si", 0.1667, 1.0, 0.4812], ["Si", 0.3333, 0.3333, 0.4812], ["Si", 0.5, 0.6667, 0.4812], ["Si", 0.5, 0.1667, 0.4812], ["Si", 0.6667, 0.5, 0.4812], ["Si", 0.8333, 0.8333, 0.4812], ["Si", 0.6667, 1.0, 0.4812], ["Si", 0.8333, 0.3333, 0.4812], ["Si", 0.0, 0.6667, 0.4812], ["Si", 0.0, 0.1667, 0.4812], ["C", 0.1667, 0.6667, 0.4676], ["C", 0.3333, 0.0, 0.4676], ["C", 0.1667, 0.1667, 0.4676], ["C", 0.3333, 0.5, 0.4676], ["C", 0.5, 0.8333, 0.4676], ["C", 0.5, 0.3333, 0.4676], ["C", 0.6667, 0.6667, 0.4676], ["C", 0.8333, 0.0, 0.4676], ["C", 0.6667, 0.1667, 0.4676], ["C", 0.8333, 0.5, 0.4676], ["C", 0.0, 0.8333, 0.4676], ["C", 0.0, 0.3333, 0.4676], ["Si", 0.1667, 0.6667, 0.427], ["Si", 0.3333, 0.0, 0.427], ["Si", 0.1667, 0.1667, 0.427], ["Si", 0.3333, 0.5, 0.427], ["Si", 0.5, 0.8333, 0.427], ["Si", 0.5, 0.3333, 0.427], ["Si", 0.6667, 0.6667, 0.427], ["Si", 0.8333, 0.0, 0.427], ["Si", 0.6667, 0.1667, 0.427], ["Si", 0.8333, 0.5, 0.427], ["Si", 0.0, 0.8333, 0.427], ["Si", 0.0, 0.3333, 0.427], ["C", 1.0, 0.5, 0.4136], ["C", 0.1667, 0.8333, 0.4136], ["C", 0.0, 0.0, 0.4136], ["C", 0.1667, 0.3333, 0.4136], ["C", 0.3333, 0.6667, 0.4136], ["C", 0.3333, 0.1667, 0.4136], ["C", 0.5, 0.5, 0.4136], ["C", 0.6667, 0.8333, 0.4136], ["C", 0.5, 1.0, 0.4136], ["C", 0.6667, 0.3333, 0.4136], ["C", 0.8333, 0.6667, 0.4136], ["C", 0.8333, 0.1667, 0.4136], ["Si", 1.0, 0.5, 0.3729], ["Si", 0.1667, 0.8333, 0.3729], ["Si", 0.0, 0.0, 0.3729], ["Si", 0.1667, 0.3333, 0.3729], ["Si", 0.3333, 0.6667, 0.3729], ["Si", 0.3333, 0.1667, 0.3729], ["Si", 0.5, 0.5, 0.3729], ["Si", 0.6667, 0.8333, 0.3729], ["Si", 0.5, 1.0, 0.3729], ["Si", 0.6667, 0.3333, 0.3729], ["Si", 0.8333, 0.6667, 0.3729], ["Si", 0.8333, 0.1667, 0.3729], ["C", 0.1667, 0.6667, 0.3593], ["C", 0.3333, 0.0, 0.3593], ["C", 0.1667, 0.1667, 0.3593], ["C", 0.3333, 0.5, 0.3593], ["C", 0.5, 0.8333, 0.3593], ["C", 0.5, 0.3333, 0.3593], ["C", 0.6667, 0.6667, 0.3593], ["C", 0.8333, 0.0, 0.3593], ["C", 0.6667, 0.1667, 0.3593], ["C", 0.8333, 0.5, 0.3593], ["C", 0.0, 0.8333, 0.3593], ["C", 0.0, 0.3333, 0.3593], ["H", 0.1667, 0.6667, 0.3363], ["H", 0.3333, 0.0, 0.3363], ["H", 0.1667, 0.1667, 0.3363], ["H", 0.3333, 0.5, 0.3363], ["H", 0.5, 0.8333, 0.3363], ["H", 0.5, 0.3333, 0.3363], ["H", 0.6667, 0.6667, 0.3363], ["H", 0.8333, 0.0, 0.3363], ["H", 0.6667, 0.1667, 0.3363], ["H", 0.8333, 0.5, 0.3363], ["H", 0.0, 0.8333, 0.3363], ["H", 0.0, 0.3333, 0.3363], ["Si", 0.0002, 0.5027, 0.9996], ["Si", 0.1675, 0.8324, 0.0007], ["Si", 0.9998, 0.9961, 0.9981], ["Si", 0.1664, 0.334, 0.9995], ["Si", 0.3375, 0.6667, 0.9996], ["Si", 0.3358, 0.1691, 0.9993], ["Si", 0.5021, 0.5005, 0.0019], ["Si", 0.6697, 0.8363, 0.9999], ["Si", 0.4984, 0.9988, 0.0009], ["Si", 0.6675, 0.3313, 0.999], ["Si", 0.8295, 0.6636, 0.0015], ["Si", 0.8387, 0.1675, 0.9977], ["C", 0.1702, 0.6675, 0.0129], ["C", 0.333, 0.0009, 0.0136], ["C", 0.1662, 0.1655, 0.012], ["C", 0.3336, 0.4994, 0.0136], ["C", 0.5016, 0.8338, 0.0136], ["C", 0.5016, 0.3327, 0.0136], ["C", 0.6667, 0.6692, 0.0143], ["C", 0.8369, 0.0015, 0.0125], ["C", 0.6692, 0.1648, 0.012], ["C", 0.8326, 0.4986, 0.0138], ["C", 0.0002, 0.8315, 0.0131], ["C", 1.0, 0.3343, 0.0128], ["Si", 0.1674, 0.6667, 0.0539], ["Si", 0.3331, 0.0002, 0.0542], ["Si", 0.1663, 0.1662, 0.0534], ["Si", 0.333, 0.4998, 0.0541], ["Si", 0.5003, 0.8332, 0.0542], ["Si", 0.5002, 0.3328, 0.0541], ["Si", 0.6666, 0.6674, 0.0545], ["Si", 0.8342, 0.0007, 0.0536], ["Si", 0.6677, 0.1664, 0.0535], ["Si", 0.8329, 0.4993, 0.0541], ["Si", 0.0001, 0.8332, 0.054], ["Si", 0.9994, 0.3331, 0.0536], ["C", 0.1667, 0.5, 0.0676], ["C", 0.3333, 0.8333, 0.0676], ["C", 0.1667, 1.0, 0.0676], ["C", 0.3333, 0.3333, 0.0676], ["C", 0.5, 0.6667, 0.0676], ["C", 0.5, 0.1667, 0.0676], ["C", 0.6667, 0.5, 0.0676], ["C", 0.8333, 0.8333, 0.0676], ["C", 0.6667, 1.0, 0.0676], ["C", 0.8333, 0.3333, 0.0676], ["C", 0.0, 0.6667, 0.0676], ["C", 0.0, 0.1667, 0.0676], ["Si", 0.1667, 0.5, 0.1083], ["Si", 0.3333, 0.8333, 0.1083], ["Si", 0.1667, 1.0, 0.1083], ["Si", 0.3333, 0.3333, 0.1083], ["Si", 0.5, 0.6667, 0.1083], ["Si", 0.5, 0.1667, 0.1083], ["Si", 0.6667, 0.5, 0.1083], ["Si", 0.8333, 0.8333, 0.1083], ["Si", 0.6667, 1.0, 0.1083], ["Si", 0.8333, 0.3333, 0.1083], ["Si", 0.0, 0.6667, 0.1083], ["Si", 0.0, 0.1667, 0.1083], ["C", 0.1667, 0.6667, 0.1219], ["C", 0.3333, 0.0, 0.1219], ["C", 0.1667, 0.1667, 0.1219], ["C", 0.3333, 0.5, 0.1219], ["C", 0.5, 0.8333, 0.1219], ["C", 0.5, 0.3333, 0.1219], ["C", 0.6667, 0.6667, 0.1219], ["C", 0.8333, 0.0, 0.1219], ["C", 0.6667, 0.1667, 0.1219], ["C", 0.8333, 0.5, 0.1219], ["C", 0.0, 0.8333, 0.1219], ["C", 0.0, 0.3333, 0.1219], ["Si", 0.1667, 0.6667, 0.1625], ["Si", 0.3333, 0.0, 0.1625], ["Si", 0.1667, 0.1667, 0.1625], ["Si", 0.3333, 0.5, 0.1625], ["Si", 0.5, 0.8333, 0.1625], ["Si", 0.5, 0.3333, 0.1625], ["Si", 0.6667, 0.6667, 0.1625], ["Si", 0.8333, 0.0, 0.1625], ["Si", 0.6667, 0.1667, 0.1625], ["Si", 0.8333, 0.5, 0.1625], ["Si", 0.0, 0.8333, 0.1625], ["Si", 0.0, 0.3333, 0.1625], ["C", 1.0, 0.5, 0.1759], ["C", 0.1667, 0.8333, 0.1759], ["C", 0.0, 0.0, 0.1759], ["C", 0.1667, 0.3333, 0.1759], ["C", 0.3333, 0.6667, 0.1759], ["C", 0.3333, 0.1667, 0.1759], ["C", 0.5, 0.5, 0.1759], ["C", 0.6667, 0.8333, 0.1759], ["C", 0.5, 1.0, 0.1759], ["C", 0.6667, 0.3333, 0.1759], ["C", 0.8333, 0.6667, 0.1759], ["C", 0.8333, 0.1667, 0.1759], ["Si", 1.0, 0.5, 0.2167], ["Si", 0.1667, 0.8333, 0.2167], ["Si", 0.0, 0.0, 0.2167], ["Si", 0.1667, 0.3333, 0.2167], ["Si", 0.3333, 0.6667, 0.2167], ["Si", 0.3333, 0.1667, 0.2167], ["Si", 0.5, 0.5, 0.2167], ["Si", 0.6667, 0.8333, 0.2167], ["Si", 0.5, 1.0, 0.2167], ["Si", 0.6667, 0.3333, 0.2167], ["Si", 0.8333, 0.6667, 0.2167], ["Si", 0.8333, 0.1667, 0.2167], ["C", 0.1667, 0.6667, 0.2302], ["C", 0.3333, 0.0, 0.2302], ["C", 0.1667, 0.1667, 0.2302], ["C", 0.3333, 0.5, 0.2302], ["C", 0.5, 0.8333, 0.2302], ["C", 0.5, 0.3333, 0.2302], ["C", 0.6667, 0.6667, 0.2302], ["C", 0.8333, 0.0, 0.2302], ["C", 0.6667, 0.1667, 0.2302], ["C", 0.8333, 0.5, 0.2302], ["C", 0.0, 0.8333, 0.2302], ["C", 0.0, 0.3333, 0.2302], ["H", 0.1667, 0.6667, 0.2532], ["H", 0.3333, 0.0, 0.2532], ["H", 0.1667, 0.1667, 0.2532], ["H", 0.3333, 0.5, 0.2532], ["H", 0.5, 0.8333, 0.2532], ["H", 0.5, 0.3333, 0.2532], ["H", 0.6667, 0.6667, 0.2532], ["H", 0.8333, 0.0, 0.2532], ["H", 0.6667, 0.1667, 0.2532], ["H", 0.8333, 0.5, 0.2532], ["H", 0.0, 0.8333, 0.2532], ["H", 0.0, 0.3333, 0.2532], ["O", 0.8427, 0.1563, 0.6261], ["O", 0.3981, 0.8284, 0.7366], ["O", 0.4765, 0.1225, 0.6921], ["In", 0.787, 0.6982, 0.6982], ["O", 0.0217, 0.1237, 0.7347], ["O", 0.8614, 0.8307, 0.9068], ["O", 0.3923, 0.9315, 0.8462], ["O", 0.319, 0.4383, 0.855], ["Hf", 0.5154, 0.8474, 0.9385], ["O", 0.5802, 0.3182, 0.748], ["In", 0.1867, 0.7604, 0.8339], ["O", 0.681, 0.9789, 0.9102], ["In", 0.112, 0.3179, 0.8782], ["O", 0.858, 0.1704, 0.9615], ["Hf", 0.2946, 0.9245, 0.7139], ["O", 0.0027, 0.5172, 0.9649], ["Hf", 0.666, 0.4078, 0.8256], ["O", 0.8237, 0.6161, 0.7369], ["O", 0.4324, 0.4415, 0.7378], ["In", 0.7259, 0.2534, 0.7589], ["O", 0.6711, 0.8406, 0.6247], ["O", 0.5751, 0.7694, 0.8485], ["O", 0.9285, 0.3437, 0.8929], ["O", 0.3261, 0.8397, 0.6761], ["O", 0.1737, 0.8434, 0.6247], ["O", 0.4763, 0.9827, 0.9653], ["In", 0.9747, 0.5287, 0.711], ["O", 0.7069, 0.0883, 0.7336], ["O", 0.7692, 0.5989, 0.7964], ["O", 0.6668, 0.9546, 0.675], ["O", 0.1724, 0.0538, 0.8426], ["O", 0.5304, 0.6225, 0.7946], ["In", 0.4845, 0.3183, 0.7061], ["In", 0.5221, 0.8925, 0.8764], ["In", 0.0737, 0.3168, 0.756], ["O", 0.2764, 0.0891, 0.7352], ["O", 0.8995, 0.9103, 0.6876], ["O", 0.8553, 0.5683, 0.9167], ["Hf", 0.3167, 0.0012, 0.9394], ["O", 0.4647, 0.6997, 0.9063], ["In", 0.3514, 0.4394, 0.653], ["O", 0.8818, 0.8901, 0.7825], ["O", 0.49, 0.987, 0.6261], ["O", 0.5091, 0.5046, 0.9668], ["In", 0.1354, 0.6786, 0.6529], ["In", 0.8665, 0.0092, 0.9314], ["O", 0.6593, 0.7527, 0.7334], ["In", 0.4228, 0.6442, 0.7217], ["In", 0.3385, 0.026, 0.6491], ["In", 0.2377, 0.7058, 0.7679], ["O", 0.4469, 0.6287, 0.6787], ["O", 0.4574, 0.2907, 0.8078], ["In", 0.7685, 0.4871, 0.6498], ["Hf", 0.0197, 0.9324, 0.8779], ["O", 0.0433, 0.7405, 0.8651], ["O", 0.6595, 0.3131, 0.6246], ["In", 0.9142, 0.5208, 0.8796], ["In", 0.9751, 0.7746, 0.9378], ["In", 0.4869, 0.8078, 0.6514], ["In", 0.3887, 0.1291, 0.8435], ["O", 0.3409, 0.1636, 0.9639], ["In", 0.8769, 0.2776, 0.8207], ["In", 0.028, 0.0808, 0.8118], ["In", 0.5102, 0.575, 0.8777], ["In", 0.997, 0.3682, 0.9377], ["O", 0.2038, 0.2805, 0.7878], ["O", 0.1218, 0.5154, 0.6814], ["O", 0.9386, 0.4088, 0.7487], ["O", 0.5121, 0.5087, 0.6243], ["O", 0.8127, 0.6592, 0.9666], ["O", 0.2257, 0.6135, 0.8098], ["O", 0.8774, 0.4603, 0.8366], ["O", 0.9927, 0.168, 0.6738], ["O", 0.3591, 0.6728, 0.9639], ["Hf", 0.8465, 0.9848, 0.6503], ["O", 0.1662, 0.343, 0.9644], ["O", 0.4932, 0.4437, 0.9115], ["O", 0.1808, 0.9705, 0.6841], ["O", 0.1478, 0.8127, 0.7928], ["O", 0.8336, 0.6681, 0.6248], ["O", 0.6716, 0.5773, 0.8492], ["O", 0.1149, 0.7496, 0.7345], ["O", 0.3156, 0.6595, 0.6257], ["O", 0.8881, 0.906, 0.8408], ["O", 0.6717, 0.8522, 0.9642], ["O", 0.942, 0.6437, 0.6783], ["In", 0.8045, 0.9729, 0.7481], ["O", 0.822, 0.3428, 0.6811], ["In", 0.3244, 0.4846, 0.8122], ["In", 0.677, 0.1332, 0.6907], ["O", 0.189, 0.4565, 0.9122], ["O", 0.991, 0.9743, 0.9626], ["O", 0.3328, 0.181, 0.6253], ["O", 0.1663, 0.3482, 0.6262], ["O", 0.6341, 0.4952, 0.683], ["In", 0.9618, 0.7478, 0.7693], ["Hf", 0.1061, 0.1002, 0.6973], ["Hf", 0.7112, 0.7404, 0.8226], ["O", 0.2387, 0.53, 0.7491], ["O", 0.8976, 0.162, 0.7843], ["O", 0.987, 0.5, 0.6254], ["O", 0.4137, 0.9309, 0.9118], ["O", 0.028, 0.1119, 0.8957], ["O", 0.1695, 0.8386, 0.9643], ["In", 0.6597, 0.478, 0.9398], ["O", 0.5831, 0.2784, 0.8591], ["O", 0.1574, 0.9446, 0.911], ["In", 0.3504, 0.4855, 0.9391], ["O", 0.9932, 0.9931, 0.624], ["In", 0.3644, 0.2465, 0.7668], ["In", 0.6288, 0.5643, 0.7596], ["In", 0.9926, 0.34, 0.6525], ["O", 0.0281, 0.2445, 0.8375], ["O", 0.2919, 0.2825, 0.6856], ["O", 0.6654, 0.3237, 0.9642], ["O", 0.6914, 0.2503, 0.8021]]}, "definitions": "The barrier for holes is the channel's valence edge less the insulator's, and that for electrons is the insulator's conduction edge less the channel's. By our own rule, the glass's valence edge passes over one filled level for every 20 anions, which in oxides usually puts it 0.2 to 0.7 eV under the highest, and with nitrogen can put it further. Its conduction edge passes over up to as many empty levels that are spread over fewer than ten atoms.", "run_times": ["r²SCAN and HSE06 on the channel's crystal (8 atoms): 8 s on 16 vCPUs (Intel Xeon).", "melt, quench and vibrations of the glass with PET-MAD, 6 runs (117 atoms): 931 to 2,139 s each on 4 vCPUs (AMD EPYC, Intel Xeon).", "r²SCAN relaxation of the glass in the DFT code, 6 runs (117 atoms): 132 to 347 s each on 16 vCPUs (AMD EPYC, Intel Xeon).", "levels of the glass in the DFT code, once with HSE06 and twice with dielectric-dependent PBE0, 6 runs (117 atoms): 385 to 1,039 s each on 16 vCPUs (AMD EPYC, Intel Xeon).", "melt and quench of the insulator on the channel with PET-MAD, 10 runs (284 atoms): 746 to 1,629 s each on 16 vCPUs (AMD EPYC, Intel Xeon).", "r²SCAN relaxation of the stack in the DFT code, 10 runs (380 atoms): 308 to 1,079 s each on 16 vCPUs (AMD EPYC, Intel Xeon)."]}